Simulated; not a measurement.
{"film": "MoSi2", "face": "tetragonal MoSi₂(110)", "precursor": "Mo((CH3)3CN)2(N(CH3)2)2", "co_reactants": ["SiH2I2"], "about": "A calculated cycle of thermal atomic layer deposition (ALD), in growth on one face of the film itself, so it says nothing of nucleation on another material. Its values are calculated, and use a measurement only where they say so. The precursor and the process may never have been tried, and volatility wasn't calculated. * marks an adsorbed species, (g) a gas and (s) a solid. Formulas show which atoms are joined, and no multiple bonds.", "caveat": "In rev-vdW-DF2's tests of this slab with Cl, CO and an adatom, a finer k-mesh than the energies' moved an energy of adsorption by up to 0.005 eV (0.2%), a wider cell (where the site was the same) by 0.007 eV (0.3%), and more held layers by 0.04 eV (2.1%), where the percentages are of those energies' mean size. The film is taken to be this form of the crystal, though it may grow in another, or be amorphous.", "series": ["Thermal ALD on tetragonal MoSi₂(110) with SiH2I2, in which the metal's precursor changes", "Thermal ALD on tetragonal MoSi₂(110) from Mo((CH3)3CN)2(N(CH3)2)2, in which the co-reactant changes", "Thermal ALD from Mo((CH3)3CN)2(N(CH3)2)2 and SiH2I2, in which the film or its face changes"], "conditions": "Mo((CH3)3CN)2(N(CH3)2)2 at 10 Pa for 2 s, then SiH2I2 at 100 Pa for 10 s, each followed by 5 s in vacuum.", "method": {"slab": "The slab was cut from the crystal at rev-vdW-DF2's lattice (a = 3.215, c = 7.867 Å), and is 6.8 Å thick, with its lowest 50% of atoms held and Mo and Si outermost. In rev-vdW-DF2 its surface energy is 8% above that of the lowest face that was tried, (112), at chemical potentials midway between those of the film's equilibria with its two neighbouring solids.", "dft": "Plane-wave PAW DFT in our DFT code. Each adsorbed fragment and each step was calculated alone on a slab about 11 to 14 Å wide. Learned potentials proposed poses and paths, and rev-vdW-DF2 gave the structures and the adsorbates' harmonic vibrations. r²SCAN+rVV10, optB88-vdW and RPBE are single points on those. optB88-vdW is close kin to rev-vdW-DF2, so their agreement shows little. RPBE has no dispersion, and can leave a molecule unbound on those structures, which acts as a false barrier to its landing, so its kinetics means little for bulky precursors.", "network": "The steps were listed by rule: the loss of each ligand, the scissions of small fragments, chosen transfers of H and of ligands, and the ways to volatile products. A step outside that list may be faster. A metal complex or silane that any of our cycles doses is taken only in the pose in which it lands, even where a step makes it on the face. Some have a form that is lower by 0.2 to about 2 eV, so such a step can be far too slow. A larger ligand breaks down only by the one or two routes that a rough search with the learned potential PET-MAD found easiest, and takes H in one order. That choice matters: for one Ru precursor, adding other cycles' carbon fragments cut the growth 7 to 600 times, and the precursor's own deposition thousands of times.", "rates": "Harmonic transition-state theory, on the adsorbates' own modes less a saddle's lowest, with those under 50 cm⁻¹ raised to that, and ideal gases with their full entropy. There's no tunnelling, and equivalent paths count once. Diffusion and a molecule's landing in its adsorbed state are assumed to have no barrier. An atom joins or leaves a solid, with no barrier, as a bare adatom. On a flat face a lone one usually lies well above the solid, so the last ligand may leave more easily at a real step or island. A metal atom can also do so with one of the face's O, as at a kink, and in a further run with one halogen. Either can give etching, which may or may not be real. Where DFT's layers of a compound film's own elements, or of Al or Zn, gather into islands, atoms also pass straight between those and the solids, which can speed etching as well as growth, though a step's values are a lone adatom's. Other atoms first have to leave theirs.", "simulation": "Our own mean-field rate equations, with 15 sites a nm² and nothing fitted to measurements, ran from the clean face for up to 100 cycles. Residues can go on building up for thousands, so even a growth that isn't marked as still changing may later fall, or stop. By-products never return, one with a metal, Si or B but no C or H leaves no faster than its vapour pressure in that functional allows (where it isn't also a reactant, and the calculated solids and 100 Pa of O2 can make it up; RPBE's is often many powers of ten above the others', and can give false etching), and the face keeps its structure. In a cycle, residues stay on top and block the face, and a solid that their chemical potentials favour is only noted. The precursor was also run by itself, on the steps that all its cycles on this face share, and once more with its metal's carbides, nitrides, oxides and phosphides free to grow and one atomic layer of the film within reach. Any carbon of its own can also become graphite, with no barrier, in a third such run, and in no other. In those three its own O, and its N except on a nitride, are crowded as its other fragments are. No other solid has a surface of its own, so the model can miss the growth of an oxide that ends a real window. The cycles ended sooner only where they repeated exactly, or were very slow to integrate. Any others are marked as still changing if their deposit varied by over 5% plus 0.005 atoms a nm² in the last 30, unless they swing. A swing's mean can depend on the time steps. The metal and each calculated compound of the film's two elements can grow, with no barrier to nucleation or to mixing, though a bare metal atom reaches a compound only through its pure solid, and one atomic layer of the earlier film can react in each cycle, or in the whole of a reactant's run by itself. Many windows rest on that depth. Si or B that nothing takes up stays adsorbed, so its dose limits itself by assumption. Bare foreign adatoms that are under 1e-20 a site name no solid, unless the face also holds islands of them, or bare carbon chains.", "crowding": "A fragment's binding weakens as in DFT's layers of it, or of one with the same two or more atoms other than H, and steeply beyond the densest, which a small cell can make too sharp for a large ligand. Any other, and NH3, is raised by the layer's spreading pressure times its van der Waals footprint, and if it's volatile by at most its binding. Any attraction in DFT's layers is left out, unless single atoms gather into islands. A gas with a calculated vapour pressure counts as volatile above 1e-4 Pa, a sharp switch that can itself start or stop the growth. Only this cycle's own layers lend their curves, so another cycle on this face may crowd the same fragment differently. A molecule that may lie on top of the layer takes almost no room, so one that evaporates slowly can pile up past a layer. A metal complex's saddle is raised as its reactants are, and any other by the mean of its two sides. There are no hydrogen bonds between unlike species, so NH3 and H2O are hindered too much. In 5678 of our rev-vdW-DF2 calculations of a fragment or a saddle in a layer of another, made after this rule was chosen, the mean rise was 0.52 eV, and 0.80 eV by this rule, whose mean error was 0.50 eV (77% of the rises' mean size). 40% of those layers were of O, CO, Cl or F, and 75% on pure metals. A full layer can jam, since a step's products need their whole size in it, which can give a false lack of growth. Growth can be very sensitive to those sizes: making one residue 7% smaller cut one cycle's a hundredfold, and giving fragments that differ only in H their own sizes, in place of one, moved some onsets by over 200 K, in several functionals alike. The model also assumes that H crowds only H, that bare metal atoms crowd only each other, that a co-reactant's own O, N, halogen, Si, B, Al or Zn species crowd only each other (but for O beside a halide or oxide precursor), and that all the rest crowd each other. In DFT's layers those groups do crowd each other. The assumption stands in for a real layer's defects and for reactions on top of it, so the groups' amounts can add up to more than a real face holds. One further run has a single group. Where a layer was calculated in two cells, and its lone fragment binds more strongly in the wider one than in the narrower, that gain is left out, as is any smaller repulsion."}, "checks_against_measurements": ["This model missed our pass mark against published processes (70% of each outcome right, and temperatures within 50 K, better than guessing their median and 75% in order). So did an earlier version, whose cases guided its changes. It ran at its own doses, on flat faces, and is fitted to no case, but wasn't built blind to any. Growth counted, self-limited or not, at any temperature that the paper tried, unless one foreign solid stayed favoured. The figures are rev-vdW-DF2's. Its new cases are too few for a pass. Of 6 processes that grew the metal, it grew it in 3, but all of those are just old cases with one more dose. In 6 that grew an oxide or a nitride, it grew no metal, but nothing else either. For 7 precursors, its temperatures of decomposition were a mean 219 K from the published ones (42% of the absolute temperature; +162 K with its sign), or 120 K (23%; +40 K) if their carbon can become graphite, against 85 K for guessing their median. Many of the published ones are only upper bounds, and one is disputed. On the old cases, which are no test of the changes, it grew the metal in 19 of the 24 that did (RPBE in 4, and rev-vdW-DF2 in 2 if every adsorbate crowds every other), and wrongly in 3 of the 11 that didn't. It was off by 78 K (16%; +58 K) in 18 lowest reported temperatures of growth, against 47 K for guessing, and by 267 K (50%; +255 K) in 8 of decomposition, or 126 K (24%; +37 K) with graphite, against 86 K. Temperatures outside 50 to 650 °C count as those ends, and without graphite 9 of the 15 precursors didn't decompose below 650 °C. Most of the processes that grew the metal burn the ligands of Ru, Rh or Ir, and none confirms the model's growth from a chloride, or of a silicide or an aluminide.", "The model also missed our pass mark on published processes for Co, Cu, Ni, Pt, W and four nitrides, with no silicide or aluminide among them. They were listed beforehand, but the model was then changed after runs on closely related cycles, and a few weren't calculated. In rev-vdW-DF2 it grew the metal in 13 of 15 that did (7 if every adsorbate crowds every other, and 4 in RPBE), though two of those were only a Cu precursor's own decomposition. The count stayed at 13 until more of nitrogen's steps were added, which made it 14, but that came after these results had been seen, so the gain is no test. It grew the metal in just 2 of 12 more that had been set aside as poorer tests. It grew a conducting nitride in 2 of 10 that did, and only from 450 °C. Of 28 that gave an oxide, another nitride or nothing, it wrongly grew the conductor in 11 (4 with that crowding), and nothing in 14. With O₂ or O₃ as the only co-reactant, all 12 processes of Co, Cu, Ni and W really gave oxides, but it gave the metal in 7. It was off by a mean 122 K (23% of the absolute temperature; +89 K with its sign) in 11 lowest reported temperatures of growth, most of all on the nitrides, against 79 K for guessing their median. In 11 temperatures of decomposition, many only bounds and none on Cu or Ni, it was off by 264 K (51%; +264 K), or 135 K (26%; +84 K) with graphite, against 66 K. Those figures count as 650 °C the 2 that didn't grow below that, and the 7 that didn't decompose (1 with graphite).", "Against the tabulated enthalpies of 26 whole reactions of 12 precursors (halides, carbonyls and RuO₄), for each molecule of precursor, the mean absolute error was 1.57 eV (47% of the mean size) in rev-vdW-DF2, 1.59 (47%) in r²SCAN+rVV10, 1.94 (57%) in optB88-vdW and 1.76 (52%) in RPBE. Every one was too far uphill in every method, so the methods' spread doesn't show this error. VASP repeated three of them in all but RPBE, and was a further 0.05 to 0.36 eV uphill (2% to 13% of the error). In rev-vdW-DF2, 93 differences between them of over 0.3 eV (5.1 on average) were 15% off, and 95% had the right sign. So rev-vdW-DF2 missed our pass mark (0.5 eV and 15%). For 3 that burn two precursors' ligands, the mean absolute error was 5.53 eV (8.9% of the mean size) in rev-vdW-DF2, 4.46 (7.1%) in r²SCAN+rVV10, 5.67 (9.1%) in optB88-vdW and 4.88 (7.8%) in RPBE. So rev-vdW-DF2 missed our pass mark (the same).", "Against 15 barriers of small molecules on Ru, Rh, Ir and NiAl, derived from measurements (three are those of functionals that match molecular beams, one of them RPBE), the mean absolute error was 0.41 eV (46% of the mean size) in rev-vdW-DF2, 0.50 (55%) in r²SCAN+rVV10, 0.35 (39%) in optB88-vdW and 0.16 (18%) in RPBE. On average rev-vdW-DF2 put the 7 from the gas 0.56 eV (77%) too low, the 5 splittings on the surface 0.29 eV (31%) too low and the 3 recombinations 0.28 eV (22%) too high. In rev-vdW-DF2, 29 differences between them of over 0.2 eV (0.87 on average) were 58% off, and 86% had the right sign. So rev-vdW-DF2 missed our pass mark (0.2 eV and 25%, with differences under 50% off and 85% right in sign). RPBE met it. Trends between faces are barely tested. No measured case had a halogen, a precursor or a large ligand, or was on Mo or a silicide.", "Against 9 binding energies of H, O and small molecules on Ru, Rh and Ir, derived from measurements, the mean absolute error was 0.33 eV (29% of the mean size) in rev-vdW-DF2, 0.49 (43%) in r²SCAN+rVV10, 0.33 (29%) in optB88-vdW and 0.29 (25%) in RPBE. In rev-vdW-DF2, all of them were too strong. RPBE's error is mostly that of NH₃ and two alkanes, which it binds too weakly or not at all. In rev-vdW-DF2, 7 differences between them of over 0.2 eV (0.61 on average) were 25% off, and 100% had the right sign. So rev-vdW-DF2 missed our pass mark (0.2 eV and 25%, with differences under 50% off and 85% right in sign). Trends between faces are barely tested. No measured case had a halogen, a precursor or a large ligand, or was on Mo or a compound."], "this_network": {"fragments": 97, "steps": {"with a saddle": 139, "with no saddle on their lowest proposed path": 4, "with an estimated top": 4, "dropped, since a fragment of theirs falls apart by itself": 1}, "layers": 18}, "how_steps_are_given": "Each functional's list is the reaction energy and the barrier (electronic, in eV), and log10 of the rate constant per second at 200, 300 and 400 °C. All are for the bare face, and count from reactants that lie apart, so crowding changes them. A rate is the constant times each reactant's coverage, and a landing's is for one site at its dose's pressure. The bonds and the prefactor are rev-vdW-DF2's, and the prefactor goes with the electronic barrier at 300 °C. The lists of fastest steps rank only scissions, chosen transfers and desorption, and not additions or most other reverse steps, which may be faster.", "cycle": {"simulation": "rev-vdW-DF2's at 400 °C", "outcome": "no growth of MoSi2, with solid C favoured", "route": "A closed route for one unit of film, which doesn't run at any useful rate. It's pieced together from the commonest steps in any of that simulation's cycles, with a preference for taking up a co-reactant and for ordinary by-products.", "net": {"reaction": "Mo((CH3)3CN)2(N(CH3)2)2(g) + 4 SiH2I2(g) → MoSi2(s) + 2 CH3C(CH2)CH3(g) + 2 SiI4(g) + 2 CH3NCH2(g) + 6 H2(g) + N2(g)", "electronic energy, and free energy at 200, 300 and 400 °C with each gas at 1 bar, in eV": {"rev-vdW-DF2": [2.17, -3.49, -4.49, -5.5], "r²SCAN+rVV10": [2.64, -3.02, -4.02, -5.03], "optB88-vdW": [2.67, -2.99, -3.99, -5.0], "RPBE": [1.48, -4.18, -5.18, -6.19]}, "agreement": "The functionals agree on the sign at 300 °C, where they differ by up to 1.19 eV, or 27% of its mean size.", "by_other_methods": {"about": "Enthalpy at 298 K, partly from measurement. The gases and the solid's free atoms are in each method, in Gaussians, with rev-vdW-DF2's vibrations. The atoms condense by their elements' measured enthalpies of sublimation (CRC Handbook, 2000), and a compound forms from its elements in rev-vdW-DF2. It has no spin–orbit coupling, whose lowering of a heavy atom would put deposition further downhill. No rate or simulation uses it. Against the tabulated enthalpies of 12 reductions of gaseous halides and oxides by H₂, the mean absolute error was 0.46 eV (20% of the mean size) in ωB97M-V, 0.55 (23%) in ωB97M(2) and 0.35 (15%) in CCSD(T). So ωB97M-V missed our pass mark (0.5 eV and 15%). On the 26 reactions by which the slabs' methods were checked, the mean absolute error was 0.72 eV (21% of the mean size) in ωB97M-V, 0.85 (25%) in ωB97M(2) and 0.32 (9.4%) in CCSD(T). On the 3 that burn ligands, the mean absolute error was 1.68 eV (2.7% of the mean size) in ωB97M-V, 1.68 (2.7%) in ωB97M(2) and 0.32 (2.1%) in CCSD(T) (on the 1 that gave a value). No scored case had Rh or Ir.", "enthalpy_at_25_°C_eV": {"ωB97M-V": 0.07, "ωB97M(2)": 0.85}}}, "doses": [{"dose": "Mo((CH3)3CN)2(N(CH3)2)2", "sum": "Mo((CH3)3CN)2(N(CH3)2)2(g) + 2 Si* → MoSi2(s) + 2 CH3C(CH2)CH3(g) + 2 CH3NCH2(g) + 2 H2(g) + N2(g)", "steps": [{"step": "Mo((CH3)3CN)2(N(CH3)2)2(g) → Mo((CH3)3CN)2(N(CH3)2)2*", "rev-vdW-DF2": [-3.18, 0.0, 3.7, 3.6, 3.6], "r²SCAN+rVV10": [-3.31, 0.0, 3.7, 3.6, 3.6], "optB88-vdW": [-3.28, 0.0, 3.7, 3.6, 3.6], "RPBE": [0.59, 0.59, -14.2, -13.0, -12.1]}, {"step": "Mo((CH3)3CN)2(N(CH3)2)2* → Mo((CH3)3CN)2(CH3NCH2)(N(CH3)2)* + H*", "rev-vdW-DF2": [0.08, 0.38, 9.9, 10.5, 10.9], "r²SCAN+rVV10": [0.14, 0.42, 9.5, 10.1, 10.6], "optB88-vdW": [0.15, 0.38, 10.0, 10.5, 10.9], "RPBE": [0.18, 0.38, 9.9, 10.5, 10.9], "bonds_at_the_saddle": "C–H 1.83 Å", "log10_prefactor": 13.8}, {"step": "Mo((CH3)3CN)2(CH3NCH2)(N(CH3)2)* → Mo((CH3)3CN)2(N(CH3)2)* + CH3NCH2*", "rev-vdW-DF2": [-1.46, 0.41, 8.7, 9.5, 10.0], "r²SCAN+rVV10": [-1.67, 0.39, 9.0, 9.7, 10.2], "optB88-vdW": [-1.41, 0.37, 9.2, 9.9, 10.4], "RPBE": [-1.66, 0.12, 11.9, 12.1, 12.3], "bonds_at_the_saddle": "Mo–N 3.35 Å", "log10_prefactor": 13.1}, {"step": "Mo((CH3)3CN)2(N(CH3)2)* → Mo((CH3)3CN)2* + N(CH3)2*", "rev-vdW-DF2": [-0.13, 0.42, 9.3, 10.0, 10.6], "r²SCAN+rVV10": [-0.07, 0.54, 8.0, 8.9, 9.6], "optB88-vdW": [-0.1, 0.42, 9.3, 10.0, 10.5], "RPBE": [-0.31, 0.58, 7.6, 8.6, 9.3], "bonds_at_the_saddle": "Mo–N 2.97 Å", "log10_prefactor": 13.7}, {"step": "Mo((CH3)3CN)2* → Mo((CH3)3CN)* + (CH3)3CN*", "rev-vdW-DF2": [0.47, 1.35, -1.0, 1.4, 3.1], "r²SCAN+rVV10": [0.37, 1.41, -1.6, 0.9, 2.7], "optB88-vdW": [0.52, 1.39, -1.4, 1.1, 2.9], "RPBE": [0.62, 1.62, -3.9, -0.9, 1.1], "bonds_at_the_saddle": "Mo–N 2.89 Å", "log10_prefactor": 13.3}, {"step": "Mo((CH3)3CN)* → Mo* + (CH3)3CN*", "rev-vdW-DF2": [-0.18, 0.34, 8.3, 8.9, 9.3], "r²SCAN+rVV10": [-0.2, 0.35, 8.1, 8.8, 9.3], "optB88-vdW": [-0.21, 0.31, 8.6, 9.1, 9.6], "RPBE": [0.03, 0.59, 5.6, 6.7, 7.4], "bonds_at_the_saddle": "Mo–C 3.13 Å", "log10_prefactor": 11.9}, {"step": "(CH3)3CN* → CH3C(CH2)(CH3)N* + H*", "times": "2", "rev-vdW-DF2": [0.5, 1.11, 1.9, 3.7, 5.0], "r²SCAN+rVV10": [0.62, 1.22, 0.7, 2.7, 4.1], "optB88-vdW": [0.52, 1.21, 0.8, 2.8, 4.2], "RPBE": [0.68, 1.27, 0.1, 2.3, 3.7], "bonds_at_the_saddle": "C–H 1.68 Å", "log10_prefactor": 13.4}, {"step": "CH3C(CH2)(CH3)N* → CH3C(CH2)CH3* + N*", "times": "2", "rev-vdW-DF2": [-0.34, 0.54, 7.8, 8.8, 9.5], "r²SCAN+rVV10": [0.49, 8.3, 9.2, 9.9], "optB88-vdW": [-0.31, 0.5, 8.3, 9.2, 9.8], "RPBE": [-0.14, 0.57, 7.6, 8.6, 9.3], "bonds_at_the_saddle": "C–N 2.06 Å", "log10_prefactor": 13.6}, {"step": "CH3C(CH2)CH3* → CH3C(CH2)CH3(g)", "times": "2", "rev-vdW-DF2": [1.16, 1.16, 6.4, 8.5, 10.0], "r²SCAN+rVV10": [1.3, 1.3, 4.9, 7.3, 9.0], "optB88-vdW": [1.09, 1.09, 7.2, 9.2, 10.5], "RPBE": [-0.16, 0.0, 13.0, 13.1, 13.1], "log10_prefactor": 18.7}, {"step": "N(CH3)2* → CH3NCH2* + H*", "rev-vdW-DF2": [-0.34, 0.93, 3.3, 4.8, 5.9], "r²SCAN+rVV10": [-0.47, 0.98, 2.8, 4.4, 5.5], "optB88-vdW": [-0.27, 0.94, 3.2, 4.8, 5.8], "RPBE": [0.01, 1.0, 2.5, 4.1, 5.3], "bonds_at_the_saddle": "C–H 1.66 Å", "log10_prefactor": 13.0}, {"step": "CH3NCH2* → CH3NCH2(g)", "times": "2", "rev-vdW-DF2": [2.15, 2.15, -4.0, -0.1, 2.6], "r²SCAN+rVV10": [2.36, 2.36, -6.2, -2.0, 1.0], "optB88-vdW": [2.09, 2.09, -3.3, 0.4, 3.0], "RPBE": [1.02, 1.02, 8.0, 9.8, 11.0], "log10_prefactor": 18.8}, {"step": "2 H* → H2*", "times": "2", "rev-vdW-DF2": [-0.14, 0.15, 11.0, 11.3, 11.5], "r²SCAN+rVV10": [-0.21, 0.1, 11.5, 11.7, 11.8], "optB88-vdW": [-0.1, 0.22, 10.3, 10.7, 11.0], "RPBE": [-0.2, 0.11, 11.4, 11.6, 11.8], "bonds_at_the_saddle": "H–H 1.38 Å", "log10_prefactor": 12.6}, {"step": "H2* → H2(g)", "times": "2", "rev-vdW-DF2": [0.61, 0.61, 8.6, 9.6, 10.3], "r²SCAN+rVV10": [0.69, 0.69, 7.7, 8.9, 9.7], "optB88-vdW": [9.3, 10.1, 10.7], "RPBE": [0.38, 0.38, 11.1, 11.6, 12.0], "log10_prefactor": 15.0}, {"step": "2 N* → N2*", "rev-vdW-DF2": [1.72, 2.87, -17.5, -12.2, -8.4], "r²SCAN+rVV10": [2.17, 3.35, -22.7, -16.4, -12.1], "optB88-vdW": [1.77, 2.92, -18.1, -12.6, -8.8], "RPBE": [1.21, 2.75, -16.2, -11.1, -7.5], "bonds_at_the_saddle": "N–N 1.88 Å", "log10_prefactor": 13.1}, {"step": "N2* → N2(g)", "rev-vdW-DF2": [1.01, 1.01, 5.2, 6.9, 8.1], "r²SCAN+rVV10": [1.01, 1.01, 5.2, 6.9, 8.1], "optB88-vdW": [1.0, 1.0, 5.3, 7.0, 8.2], "RPBE": [0.56, 0.56, 9.9, 10.8, 11.4], "log10_prefactor": 15.8}, {"step": "Mo* → Mo(s)", "reaction_energy_eV": {"rev-vdW-DF2": -1.89, "r²SCAN+rVV10": -2.04, "optB88-vdW": -1.8, "RPBE": -1.8}}, {"step": "3 Mo(s) + Si* → Mo3Si(s)", "times": "1/3", "reaction_energy_eV": {"rev-vdW-DF2": -0.9, "r²SCAN+rVV10": -1.05, "optB88-vdW": -0.75, "RPBE": -0.99}}, {"step": "1/5 Mo3Si(s) + Si* → 3/5 MoSi2(s)", "times": "5/3", "reaction_energy_eV": {"rev-vdW-DF2": -0.26, "r²SCAN+rVV10": -0.3, "optB88-vdW": -0.15, "RPBE": -0.34}}]}, {"dose": "SiH2I2", "sum": "4 SiH2I2(g) → 2 SiI4(g) + 4 H2(g) + 2 Si*", "steps": [{"step": "SiH2I2(g) → SiH2I2*", "times": "4", "rev-vdW-DF2": [-2.84, 0.0, 4.7, 4.6, 4.6], "r²SCAN+rVV10": [-2.76, 0.0, 4.7, 4.6, 4.6], "optB88-vdW": [-2.7, 0.0, 4.7, 4.6, 4.6], "RPBE": [-1.42, 0.0, 4.7, 4.6, 4.6]}, {"step": "SiH2I2* → SiHI2* + H*", "times": "4", "rev-vdW-DF2": [0.0, 7.1, 8.1, 8.8], "r²SCAN+rVV10": [0.02, 0.6, 6.5, 7.7, 8.5], "optB88-vdW": [-0.05, 0.48, 7.8, 8.7, 9.3], "RPBE": [0.02, 7.0, 8.1, 8.8], "bonds_at_the_saddle": "Si–H 3.36 Å", "log10_prefactor": 12.9}, {"step": "SiHI2* → SiI2* + H*", "times": "2", "rev-vdW-DF2": [0.24, 0.86, 4.7, 6.2, 7.3], "r²SCAN+rVV10": [0.37, 0.91, 4.3, 5.9, 7.0], "optB88-vdW": [0.26, 0.92, 4.1, 5.7, 6.9], "RPBE": [0.33, 0.84, 4.9, 6.4, 7.4], "bonds_at_the_saddle": "Si–H 2.07 Å", "log10_prefactor": 13.8}, {"step": "SiHI2* → SiHI* + I*", "times": "2", "rev-vdW-DF2": [0.15, 0.22, 10.5, 11.0, 11.2], "r²SCAN+rVV10": [0.12, 0.25, 10.3, 10.7, 11.1], "optB88-vdW": [0.12, 0.19, 10.9, 11.2, 11.5], "RPBE": [0.08, 0.23, 10.5, 10.9, 11.2], "bonds_at_the_saddle": "Si–I 4.22 Å", "log10_prefactor": 12.9}, {"step": "SiHI* → SiI* + H*", "times": "2", "note": "Its top isn't a converged saddle, but is held where a learned potential's was. In DFT further bonds parted beyond its top.", "rev-vdW-DF2": [-0.14, 0.0, 13.0, 13.0, 12.9], "r²SCAN+rVV10": [-0.15, 0.04, 12.6, 12.6, 12.6], "optB88-vdW": [-0.13, 0.02, 12.8, 12.7, 12.7], "RPBE": [-0.13, 0.06, 12.3, 12.3, 12.4], "log10_prefactor": 13.0}, {"step": "SiI* → Si* + I*", "times": "2", "note": "Its lowest proposed path had no saddle. Any further barrier is the height of a pose on that path over the lowest one.", "rev-vdW-DF2": [-0.36, 0.03, 11.9, 12.0, 12.0], "r²SCAN+rVV10": [-0.42, 0.0, 12.3, 12.2, 12.2], "optB88-vdW": [-0.4, 0.04, 11.8, 11.9, 11.9], "RPBE": [-0.36, 0.08, 11.4, 11.5, 11.6], "log10_prefactor": 12.2}, {"step": "SiI2* + I* → SiI3*", "times": "2", "rev-vdW-DF2": [0.27, 0.54, 6.8, 7.8, 8.5], "r²SCAN+rVV10": [0.19, 0.6, 6.2, 7.3, 8.1], "optB88-vdW": [0.27, 6.9, 7.9, 8.6], "RPBE": [0.07, 0.56, 6.6, 7.6, 8.4], "bonds_at_the_saddle": "Si–I 2.93 Å", "log10_prefactor": 12.6}, {"step": "SiI3* + I* → SiI4*", "times": "2", "rev-vdW-DF2": [0.84, 1.14, 0.1, 2.2, 3.7], "r²SCAN+rVV10": [0.88, 1.19, -0.5, 1.7, 3.3], "optB88-vdW": [0.8, 1.08, 0.6, 2.6, 4.1], "RPBE": [0.85, 1.13, 0.2, 2.3, 3.7], "bonds_at_the_saddle": "I–Si 3.81 Å", "log10_prefactor": 12.2}, {"step": "SiI4* → SiI4(g)", "times": "2", "rev-vdW-DF2": [3.22, 3.22, -16.5, -10.7, -6.7], "r²SCAN+rVV10": [3.08, 3.08, -15.0, -9.5, -5.6], "optB88-vdW": [3.24, 3.24, -16.7, -10.8, -6.8], "RPBE": [1.49, 1.49, 2.0, 4.5, 6.3], "log10_prefactor": 17.6}, {"step": "2 H* → H2*", "times": "4", "values": "as above"}, {"step": "H2* → H2(g)", "times": "4", "values": "as above"}]}]}, "competing_reactions": {"fastest_steps_of_each_reactant_and_ligand": {"Mo((CH3)3CN)2(N(CH3)2)2*": [{"step": "Mo((CH3)3CN)2(N(CH3)2)2* → Mo((CH3)3CN)2(CH3NCH2)(N(CH3)2)* + H*", "values": "as above"}, {"step": "Mo((CH3)3CN)2(N(CH3)2)2* → Mo((CH3)3CN)2(N(CH3)2)* + N(CH3)2*", "note": "Its top isn't a converged saddle, but is held where a learned potential's was.", "rev-vdW-DF2": [-1.04, 8.3, 9.3, 10.0], "r²SCAN+rVV10": [-1.06, 0.51, 8.5, 9.4, 10.1], "optB88-vdW": [-0.99, 0.56, 7.9, 9.0, 9.7], "RPBE": [-1.5, 0.29, 10.8, 11.3, 11.8], "log10_prefactor": 13.9}, {"step": "Mo((CH3)3CN)2(N(CH3)2)2* → Mo((CH3)3CN)(N(CH3)2)2* + (CH3)3CN*", "rev-vdW-DF2": [-1.88, 0.5, 7.3, 8.2, 8.8], "r²SCAN+rVV10": [-2.14, 0.45, 7.7, 8.5, 9.1], "optB88-vdW": [-1.78, 6.7, 7.7, 8.4], "RPBE": [-2.04, 0.56, 6.6, 7.6, 8.3], "bonds_at_the_saddle": "Mo–N 2.98 Å", "log10_prefactor": 12.5}, {"step": "Mo((CH3)3CN)2(N(CH3)2)2* → Mo((CH3)3CN)2(N(CH3)2)2(g)", "rev-vdW-DF2": [3.18, 3.18, -9.4, -3.6, 0.5], "r²SCAN+rVV10": [3.31, 3.31, -10.8, -4.7, -0.4], "optB88-vdW": [3.28, 3.28, -10.4, -4.4, -0.1], "RPBE": [-0.59, 0.0, 13.0, 13.1, 13.1], "log10_prefactor": 24.4}], "SiH2I2*": [{"step": "SiH2I2* → SiH2I* + I*", "note": "In DFT further bonds parted beyond its top.", "rev-vdW-DF2": [-0.01, 0.17, 10.6, 11.0, 11.2], "r²SCAN+rVV10": [-0.07, 0.16, 10.7, 11.0, 11.3], "optB88-vdW": [-0.14, 0.17, 10.7, 11.0, 11.3], "RPBE": [-0.19, 0.18, 10.6, 10.9, 11.1], "bonds_at_the_saddle": "Si–I 2.96 Å", "log10_prefactor": 12.5}, {"step": "SiH2I2* → SiHI2* + H*", "values": "as above"}, {"step": "SiH2I2* → SiH2I2(g)", "rev-vdW-DF2": [2.84, 2.84, -13.0, -7.8, -4.2], "r²SCAN+rVV10": [2.76, 2.76, -12.1, -7.0, -3.6], "optB88-vdW": [2.7, 2.7, -11.5, -6.6, -3.1], "RPBE": [1.42, 1.42, 2.1, 4.7, 6.4], "log10_prefactor": 17.2}], "(CH3)3CN*": [{"step": "(CH3)3CN* → CH3C(CH2)(CH3)N* + H*", "values": "as above"}], "N(CH3)2*": [{"step": "N(CH3)2* → CH3NCH2* + H*", "values": "as above"}]}, "the_precursor_alone": {"about": "One dose and purge of the precursor on the clean face at 400 °C, in rev-vdW-DF2's simulation.", "gases_given_off_less_taken_up_per_nm2": {"H2(g)": 6.5, "CH3C(CH2)CH3(g)": 2.5, "HCN(g)": 2.0, "Mo((CH3)3CN)2(N(CH3)2)2(g)": -1.2, "CH3NCH2(g)": 0.49, "N2(g)": 0.044}, "left_on_each_nm2": {"N*": 2.4, "C*": 0.98, "Si*": 0.9, "C2*": 0.5}, "one_of_its_routes": "3/7 MoSi2(s) + Mo((CH3)3CN)2(N(CH3)2)2(g) → 2/7 Mo5Si3(s) + 2 CH3C(CH2)CH3(g) + 2 CH3NCH2(g) + 2 H2(g) + 2 N*", "steps": [{"step": "Mo((CH3)3CN)2(N(CH3)2)2(g) → Mo((CH3)3CN)2(N(CH3)2)2*", "values": "as above"}, {"step": "Mo((CH3)3CN)2(N(CH3)2)2* → Mo((CH3)3CN)2(CH3NCH2)(N(CH3)2)* + H*", "values": "as above"}, {"step": "Mo((CH3)3CN)2(CH3NCH2)(N(CH3)2)* → Mo((CH3)3CN)2(N(CH3)2)* + CH3NCH2*", "values": "as above"}, {"step": "Mo((CH3)3CN)2(N(CH3)2)* → Mo((CH3)3CN)2* + N(CH3)2*", "values": "as above"}, {"step": "Mo((CH3)3CN)2* → Mo((CH3)3CN)* + (CH3)3CN*", "values": "as above"}, {"step": "Mo((CH3)3CN)* → Mo* + (CH3)3CN*", "values": "as above"}, {"step": "(CH3)3CN* → CH3C(CH2)(CH3)N* + H*", "times": "2", "values": "as above"}, {"step": "CH3C(CH2)(CH3)N* → CH3C(CH2)CH3* + N*", "times": "2", "values": "as above"}, {"step": "CH3C(CH2)CH3* → CH3C(CH2)CH3(g)", "times": "2", "values": "as above"}, {"step": "N(CH3)2* → CH3NCH2* + H*", "values": "as above"}, {"step": "CH3NCH2* → CH3NCH2(g)", "times": "2", "values": "as above"}, {"step": "2 H* → H2*", "times": "2", "values": "as above"}, {"step": "H2* → H2(g)", "times": "2", "values": "as above"}, {"step": "Mo* → Mo(s)", "values": "as above"}, {"step": "5/7 MoSi2(s) → 1/7 Mo5Si3(s) + Si*", "times": "3/5", "reaction_energy_eV": {"rev-vdW-DF2": 0.23, "r²SCAN+rVV10": 0.28, "optB88-vdW": 0.11, "RPBE": 0.3}}, {"step": "5/3 Mo(s) + Si* → 1/3 Mo5Si3(s)", "times": "3/5", "reaction_energy_eV": {"rev-vdW-DF2": -0.68, "r²SCAN+rVV10": -0.79, "optB88-vdW": -0.56, "RPBE": -0.77}}]}, "by_thermodynamics": {"about": "Each reactant's most favourable overall reaction by itself or with the film, whatever its rate, among the calculated solids and this network's gases, by rev-vdW-DF2's free energy at 300 °C.", "Mo((CH3)3CN)2(N(CH3)2)2": {"reaction": "13/6 MoSi2(s) + Mo((CH3)3CN)2(N(CH3)2)2(g) → Si3N4(s) + 19/6 MoC(s) + 4/3 SiC(s) + 15/2 CH4(g)", "electronic energy, and free energy at 200, 300 and 400 °C with each gas at 1 bar, in eV": {"rev-vdW-DF2": [-10.04, -14.23, -14.95, -15.66], "r²SCAN+rVV10": [-10.97, -15.16, -15.88, -16.59], "optB88-vdW": [-10.77, -14.96, -15.68, -16.39], "RPBE": [-8.23, -12.43, -13.14, -13.85]}, "agreement": "The functionals agree on the sign at 300 °C, where they differ by up to 2.74 eV, or 18% of its mean size."}, "SiH2I2": {"reaction": "SiH2I2(g) → 1/2 Si(s) + 1/2 SiI4(g) + H2(g)", "electronic energy, and free energy at 200, 300 and 400 °C with each gas at 1 bar, in eV": {"rev-vdW-DF2": [-0.11, -0.29, -0.32, -0.35], "r²SCAN+rVV10": [-0.06, -0.24, -0.27, -0.3], "optB88-vdW": [-0.1, -0.27, -0.3, -0.34], "RPBE": [0.06, -0.11, -0.14, -0.17]}, "agreement": "The functionals agree on the sign at 300 °C, where they differ by up to 0.18 eV, or 70% of its mean size."}}, "decomposition_in_the_gas": {"method": "Single points in Gaussian bases in our DFT code, on PBE0-D3(BJ) structures, for the single steps that a search with the learned potential OrbMol-v2 found likeliest. Saddles have transition-state theory's rates, and bonds that break without one a ceiling, from rejoining at every collision. The rates are for 10 Pa of the vapour in 100 Pa of N2, and are forward ones alone, so less is lost where the products rejoin. Surfaces, chains and routes of several steps aren't counted, and can be far faster. Against 5 measured rates of silanes' and aluminium alkyls' eliminations at high pressure, the rates were off by a mean factor of 18.1 in ωB97M-V, 19.8 in PBE0-D3(BJ) and 86.0 in r²SCAN-D4. As free-energy barriers, in ωB97M-V, 8 differences between them of over 0.2 eV (0.68 on average) were 29% off, and 100% had the right sign. So ωB97M-V missed our pass mark (tenfold, with differences under 50% off and 85% right in sign). No transition metal's rate was checked, nor the slowing at low pressure. These rates aren't in the simulation.", "Mo((CH3)3CN)2(N(CH3)2)2": {"fastest_at_400_°C": "Mo((CH3)3CN)2(N(CH3)2)2 → Mo(CH3C(CH3)N)((CH3)3CN)(N(CH3)2)2 + CH3", "log10 of a ceiling on the calculated channels' forward rate per second at 200, 300 and 400 °C": {"ωB97M-V": [-6.4, -2.9, 0.1], "PBE0-D3(BJ)": [-5.2, -2.0, 0.5], "r²SCAN-D4": [-5.2, -1.6, 1.5], "ωB97M(2)": [-6.3, -3.0, -0.6]}}, "SiH2I2": {"fastest_at_400_°C": "SiH2I2 → SiHI + HI", "log10 of the calculated channels' forward rate per second at 200, 300 and 400 °C": {"ωB97M-V": [-13.2, -8.7, -5.7], "PBE0-D3(BJ)": [-14.2, -9.5, -6.2], "r²SCAN-D4": [-14.1, -9.3, -6.1], "ωB97M(2)": [-13.8, -9.3, -6.1], "CCSD(T)": [-13.5, -9.0, -5.8]}}}}, "simulated_growth": {"about": "Simulated every 25 °C. Growth is the metal's atoms a nm² in the last cycle, and counts from 0.15. It's unlimited, as in chemical vapour deposition, if it's over 30 or if a dose of the precursor by itself still deposits over a quarter as much after 200 to 1,900 s of it, on the shared steps, which lack any traps or routes that this cycle's add. That deposit may then still be changing, by tenfold or more. What one reactant deposits otherwise is named at about that share, and etching is a net loss of the metal. Such rates assume an endless supply of gas. Self-limited growth needn't be saturated, since the cycle may clear the residues that stop a reactant by itself. A window is where growth is self-limited, the metal's share of the deposit is within 9 at.% of the film's, the precursor doesn't go on depositing with its residues, and no foreign solid is named. One is named only if it's favoured at the end of every dose (in unlimited growth, of the precursor's), among the elements and the incomplete set of compounds, nearly all binary, that were calculated. The face also has to hold over one atom a nm² of each of its foreign elements, even if only in whole ligands, so a solid may be favoured within a window too. Of several, the one that gains most for each of its atoms is named, though another may be more stable. All four functionals put every checked deposition from a halide, a carbonyl or RuO4 too far uphill, by about half of its enthalpy's mean size, so a lack of growth, or etching, may be false even where they agree.", "doubt": "Any metal from the precursor by itself grows at this compound face's rates, though it would soon cover the face, so such growth may be false. The precursor's carbon has no sink in the model's main runs, so any that stays shuts the face, and limits the growth by assumption. A lack of deposition by the precursor alone, or a window's upper end, is therefore no sign that it's stable. In the other limit, if its carbon can also become graphite with no barrier, which may be too easy, the precursor alone first goes on depositing at 400 °C in rev-vdW-DF2. Only bare C atoms and chains become graphite, so any other fragments can jam the face, and delay that by over 100 K. Near or below the simulated amounts of N*, DFT's layers rebuild the face or react, so their saturation is unsure, and a real face may go on reacting.", "rev-vdW-DF2": {"outcomes": {"50 to 225 °C": "no growth of MoSi2, with solid Si3N4 favoured", "250 to 550 °C": "no growth of MoSi2, with solid C favoured", "575 to 650 °C": "no growth of MoSi2, with solid SiC favoured"}, "°C": [100, 150, 200, 250, 300, 350, 400], "Mo in a cycle": [0, 0.008, 0, 0, 0.0069, 0.02, 0.013], "Si in a cycle": [0, 0.016, 0.0092, 0, 0.014, 0.04, 0.025], "Mo from the precursor alone, with no sink for its carbon": [0, 0.022, 0, 0.005, 0, 0.01, 0.025], "Mo from the precursor alone, if its residues can form solids, and its carbon graphite, with no barrier": [0, 0.018, 0.015, 0.027, 0.0063, 0.028, 0.25], "still_changing_in_the_last_cycle": "150 and 350 to 650 °C", "C left in broken ligands by its first dose": [5.0, 4.9, 5.1, 4.6, 2.4, 1.8, 2.0], "at_400_°C_where_the_cycles_give_no_growth": {"left_on_each_nm2": {"Si*": 14, "C2*": 4.2, "N*": 0.49, "C*": 0.065}, "most_limiting_step": "Mo((CH3)3CN)2(N(CH3)2)2* → Mo((CH3)3CN)2(CH3NCH2)(N(CH3)2)* + H*, in the dose and purge of Mo((CH3)3CN)2(N(CH3)2)2. Its barrier on the bare face is 0.38 eV. Made ten times faster both ways, it raises the growth a few cycles later from 0.011 to 0.027, the most of 6 tried that pile up no residue. Over the last 20 of 200 more cycles the mean growth is 0.0033 with that haste, and 0.0016 without."}}, "r²SCAN+rVV10": {"outcomes": {"50 to 500 °C": "no growth of MoSi2, with solid Si3N4 favoured", "525 to 550 °C": "no growth of MoSi2, with solid C favoured", "575 to 650 °C": "no growth of MoSi2, with solid SiC favoured"}, "°C": [100, 150, 200, 250, 300, 350, 400], "Mo in a cycle": [0, 0.0069, 0, 0, 0, 0, 0], "Si in a cycle": [0, 0.014, 0.0061, 0.006, 0, 0, 0], "Mo from the precursor alone, with no sink for its carbon": [0, 0.0087, 0, 0, 0, 0, 0], "Mo from the precursor alone, if its residues can form solids, and its carbon graphite, with no barrier": [0, 0.0098, 0, 0, 0.0085, 0.005, 0.0052], "still_changing_in_the_last_cycle": "150 and 500 to 650 °C", "C left in broken ligands by its first dose": [4.7, 4.5, 4.3, 5.1, 4.3, 2.1, 1.7], "at_400_°C_where_the_cycles_give_no_growth": {"left_on_each_nm2": {"Si*": 14, "N*": 3.5, "C2*": 1.5, "C*": 0.12}, "most_limiting_step": "The face is still slowly filling with C, of which the doses remove less than they bring."}}, "optB88-vdW": {"outcomes": {"50 to 225 °C": "no growth of MoSi2, with solid Si3N4 favoured", "250 to 550 °C": "no growth of MoSi2, with solid C favoured", "575 to 600 °C": "self-limited growth, with solid C favoured", "625 to 650 °C": "self-limited growth, with solid C favoured; the precursor by itself deposits more if its residues can form MoC"}, "°C": [100, 150, 200, 250, 300, 350, 400], "Mo in a cycle": [0, 0.02, 0, 0, 0.0096, 0.02, 0.032], "Si in a cycle": [0, 0.04, 0, 0.009, 0.019, 0.041, 0.065], "Mo from the precursor alone, with no sink for its carbon": [0, 0.0086, 0.023, 0, 0.0084, 0.0091, 0.027], "Mo from the precursor alone, if its residues can form solids, and its carbon graphite, with no barrier": [0, 0.0093, 0.026, 0.013, 0.013, 0.017, 0.17], "still_changing_in_the_last_cycle": "150 to 200, 275 to 300 and 400 to 475 °C", "earlier_cycles_that_did_grow_where_the_last_doesn't,_if_ten_or_more": {"200 °C": 10, "225 °C": 10}, "C left in broken ligands by its first dose": [5.0, 5.0, 5.1, 4.3, 1.6, 2.1, 2.4], "at_400_°C_where_the_cycles_give_no_growth": {"left_on_each_nm2": {"Si*": 14, "C2*": 3.7, "N*": 1.6, "C*": 0.098}, "most_limiting_step": "None was confirmed. Making 2 N* → N2* ten times faster both ways raises the growth a few cycles later from 0.031 to 0.08, the most of 45 tried that pile up no residue, but that gain fades. Over the last 20 of 200 more cycles the mean growth is 0.026 with that haste, and 0.025 without. No other step was followed so long."}}, "RPBE": {"outcomes": {"50 to 650 °C": "no growth of MoSi2"}, "°C": [100, 150, 200, 250, 300, 350, 400], "Mo in a cycle": [0, 0, 0, 0, 0, 0, 0], "Si in a cycle": [0, 0, 0, 0, 0, 0, 0], "Mo from the precursor alone, with no sink for its carbon": [0, 0, 0, 0, 0, 0, 0], "Mo from the precursor alone, if its residues can form solids, and its carbon graphite, with no barrier": [0, 0, 0, 0, 0, 0, 0], "C left in broken ligands by its first dose": [0, 0, 0, 0, 0, 0, 0], "at_400_°C_where_the_cycles_give_no_growth": {"left_on_each_nm2": {"Si*": 14}}}, "rev-vdW-DF2, if every adsorbate crowds every other": {"50 °C": "no growth of MoSi2, with solid Si3N4 favoured", "75 to 100 °C": "no growth of MoSi2, with solid SiC favoured", "125 to 250 °C": "no growth of MoSi2, with solid Si3N4 favoured", "275 to 625 °C": "no growth of MoSi2", "650 °C": "no growth of MoSi2; the precursor by itself deposits more if its residues can form MoC"}, "rev-vdW-DF2, if a metal atom can join or leave the film with one halogen, as at a kink": {"50 to 225 °C": "no growth of MoSi2, with solid Si3N4 favoured", "250 to 550 °C": "no growth of MoSi2, with solid C favoured", "575 to 650 °C": "no growth of MoSi2, with solid SiC favoured"}}, "one_simulated_cycle": {"about": "Cycle 100 of rev-vdW-DF2's simulation at 400 °C, on each nm². Only the largest amounts are given.", "doses": [{"dose": "Mo((CH3)3CN)2(N(CH3)2)2", "gases_given_off_less_taken_up": {"H2(g)": 0.066, "CH3C(CH2)CH3(g)": 0.025, "HCN(g)": 0.02, "Mo((CH3)3CN)2(N(CH3)2)2(g)": -0.013, "N2(g)": 0.0051}, "left_after_its_purge": {"Si*": 14, "C2*": 4.2, "N*": 0.51, "C*": 0.083}, "change_in_solids": {}}, {"dose": "SiH2I2", "gases_given_off_less_taken_up": {"SiH2I2(g)": -6.9, "H2(g)": 6.9, "SiI2(g)": 6.9, "I2(g)": 0.018, "I(g)": 0.013, "N2(g)": 0.0099}, "left_after_its_purge": {"Si*": 14, "C2*": 4.2, "N*": 0.49, "C*": 0.065}, "change_in_solids": {}}], "atoms_still_piling_up_in_each_cycle": {"C": 0.017}}, "simulated_window_up_to_400_°C": {"rev-vdW-DF2": "none", "r²SCAN+rVV10": "none", "optB88-vdW": "none", "RPBE": "none", "agreement": "No functional has one.", "rev-vdW-DF2, if every adsorbate crowds every other": "none", "rev-vdW-DF2, if a metal atom can join or leave the film with one halogen, as at a kink": "none"}}